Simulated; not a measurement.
{"formula": "MgCrO4", "space_group": "Cmcm", "property": "point defect", "of": {"defect": "Fe on Mg's site"}, "method": {"name": "DD-RSH-CAM supercell at one k-point, with the atoms held where r²SCAN left them after a search in PBEsol, and corrected for its size", "program": "VASP 6.6.1, with our DFT code for the band gap and the permittivities, and pydefect 0.10.1 for the correction", "known_error": "Only four levels of V to Ni in semiconductors were checked, which were 0.5 eV from measured ones on average and up to 1.2."}, "notes": ["Charges from +4 to −2 were calculated, in a supercell of 96 atoms whose images lie 11.0 Å apart. There, at one mean-value k-point, away from Γ, VASP relaxed 33 defect structures with PBEsol, and then, with r²SCAN, the best at each charge that the defect held. A relaxation stops, often at its first step in the second functional, once it is predicted to gain under 4 meV more in the first or 8 meV in the second, and that gain is counted. One that runs out of steps may have up to 50 meV left. The size correction (after Kumagai and Oba) uses a static permittivity of 5.9 to 9.6 by axis.", "VASP then ran DD-RSH-CAM on six of the defect's structures and on the perfect cell, with the atoms held. Those are the states that were stable in r²SCAN or might become so, and the hybrid hasn't tested any other charge. The valence-band top is the perfect cell's highest level, moved by r²SCAN's step from its k-point to the true top, and the gap of 5.6 eV is DD-RSH-CAM's by our DFT code. DD-RSH-CAM's share of exact exchange falls from 100% at short range to 29% at long range, which is the inverse of the crystal's electronic permittivity, and is half way between at 0.3 Å. Where a band edge is made of d levels whose shell isn't full, DD-RSH-CAM's gap can be far too wide: by 1 to 3 eV in the monoxides from MnO to NiO (Liu et al., 2020, J. Phys.: Condens. Matter 32, 015502). In our tests it is 0.7 eV too wide in TiO₂, whose shell is empty, and in LiCoO₂, whose cobalt has no moment, it is 6.5 eV where HSE06 gives 4.2.", "An electron that might trap itself beside it wasn't sought.", "The remaining notes are on the crystal's structure and ground state.", "In a chromate or an alkali metal's vanadate, the gap in r²SCAN can be too wide, as four were by 15 to 23% in our tests."], "caution": "Some of these results are doubtful; see the notes after them.", "values": {"stable_charges": null, "transition_levels": null}, "structure": {"cell": {"a": 5.485, "b": 8.314, "c": 6.345}, "sites": [["Mg", "4a", 0, 0, 0], ["Cr", "4c", 0, 0.3587, 0.25], ["O", "8f", 0, 0.2467, 0.0438], ["O", "8g", 0.2479, 0.973, 0.25]], "relaxed_in": "r²SCAN", "starting_structure": "a calculated one from the Materials Project"}, "ground_state": {"method": "r²SCAN", "program": "our DFT code", "energy_above_hull_meV_per_atom": 0, "magnetic_order": "none"}, "notes_on_the_results": {"notes": ["Its levels in DD-RSH-CAM aren't settled, since not every run finished soundly.", "Counting from the valence-band top, the study from r²SCAN's energies, in HSE06's gap of 3.8 eV, has (+2/+1) at 0.11 eV; (+1/0) at 2.44 eV; (0/−1) at 3.51 eV. That puts (+2/+1) 3.67 eV, (+1/0) 1.35 eV and (0/−1) 0.28 eV below HSE06's conduction-band bottom. Not all of that study's levels are settled.", "These further numbers aren't settled. By DD-RSH-CAM's own states, at +4, +2, +1 and −1, (+1/−1) lies 2.51 eV below the conduction-band bottom."]}, "run_times": {"this_property": ["Our DFT code, r²SCAN DFPT permittivity and Born charges with their ground state (12 atoms, 128 k-points, further k-points of its own for the field's response): 18 s on 4 vCPUs (Intel Xeon Platinum 8375C).", "Our DFT code, RPA@r²SCAN dielectric matrix at one q-point with its ground state (12 atoms, 4 k-points, 1,298 empty bands, 150 eV screening cutoff): 16 s on 16 vCPUs (AMD EPYC).", "Our DFT code, DD-RSH-CAM single point (12 atoms, 84 k-points): 18 s on 16 vCPUs (AMD EPYC 9R45).", "Our DFT code, DD-RSH-CAM's screened stand-in single point with band energies (12 atoms, 84 k-points, bands at 1 k-point): 48 s on 16 vCPUs (Intel Xeon 6975P-C).", "Our DFT code, r²SCAN single point (12 atoms, 60 k-points): 5 s on 4 vCPUs (AMD EPYC).", "Our DFT code, HSE06 single point with band energies (12 atoms, 84 k-points, bands at 1 k-point): 33 s on 16 vCPUs (AMD EPYC).", "Our DFT code, r²SCAN single point with band energies (12 atoms, 180 k-points, bands at 4 k-points): 7 s on 4 vCPUs (AMD EPYC).", "Our DFT code, r²SCAN DFPT Γ-point phonons, permittivity and Born charges with their ground state (12 atoms, 128 k-points, further k-points of its own for the field's response): 27 s on 16 vCPUs (AMD EPYC).", "pydefect, finite-size charge corrections, 40 runs: 2 to 4 s each on 4 vCPUs, summing to 91 s.", "Its runs, timed or not, include those on the perfect crystal, and the semilocal search for the defect's structures."]}}